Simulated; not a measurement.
{"formula": "CaCuSi", "space_group": "P-6m2", "property": "relaxed structure and formation energy", "method": {"name": "r²SCAN", "program": "dft", "known_error": "On alloys and other crystals with few anions or none in our tests, it missed measured formation enthalpies by 0.05 eV per atom and volumes by 1.5% on average. Its competing phases and elements may have used any of our builds. Put on one zero, their energies agreed within 0.13 meV per atom in nine of ten, but about one magnetic run in fifty ended in another state."}, "notes": ["A learned potential took the relaxation's first steps, and DFT finished it. No distortion of lower symmetry was looked for, except any that an order of spins or orbitals brings, so the crystal may be unstable against one.", "The hull is built from a list of measured and predicted phases of these elements, in the same method. Most of those were relaxed by a learned potential and then loosely by DFT, which in a few left the potential's cell as it was.", "In our tests the cohesive energies of 22 transition metals missed by 0.4 eV per atom on average, and a compound carries its elements' errors in proportion.", "The states at the Fermi level are averaged over about 0.1 eV.", "The formation energy is relative to fcc Ca, fcc Cu and diamond Si.", "The relaxed crystal is itself among the listed phases, one from the Materials Project."], "structure": {"cell": {"a": 4.034, "c": 4.262}, "sites": [["Ca", "1a", 0, 0, 0], ["Cu", "1d", "1/3", "2/3", 0.5], ["Si", "1f", "2/3", "1/3", 0.5]], "relaxed_in": "r²SCAN", "before_relaxation": {"source": "a calculated one from the Materials Project", "space_group": "P-6m2", "cell": {"a": 4.122, "c": 4.081}, "sites": [["Ca", "1a", 0, 0, 0], ["Cu", "1d", "1/3", "2/3", 0.5], ["Si", "1f", "2/3", "1/3", 0.5]]}}, "values": {"formation_energy_eV_per_atom": -0.422, "energy_above_hull_meV_per_atom": 14, "cohesive_energy_eV_per_atom": 3.97, "band_gap_eV": 0.0, "states_at_fermi_level_per_eV_per_atom": 0.46, "unenhanced_sommerfeld_coefficient_mJ_per_K2_per_mol_of_atoms": 1.09, "density_g_per_cm3": 3.64, "volume_Å3_per_atom": 20.02, "magnetic_order": "none", "dimensions_of_bonding": 3, "is_polar": false, "nearest_neighbours_Å": {"Cu–Si": 2.33, "Ca–Si": 3.16}, "neighbours": {"Ca": "6 Si at 3.16 Å and 6 Cu at 3.16 Å", "Cu": "3 Si at 2.33 Å and 6 Ca at 3.16 Å", "Si": "3 Cu at 2.33 Å and 6 Ca at 3.16 Å"}, "lowest_mixture_of_other_formulas": [{"formula": "CaCu2Si", "space_group": "P6_3/mmc", "share_of_atoms": 0.583, "formation_energy_eV_per_atom": -0.344, "structure_is_from": "Alexandria"}, {"formula": "Ca2CuSi3", "space_group": "Fmmm", "share_of_atoms": 0.25, "formation_energy_eV_per_atom": -0.568, "structure_is_by_analogy": true}, {"formula": "Ca5Si3", "space_group": "I4/mcm", "share_of_atoms": 0.167, "formation_energy_eV_per_atom": -0.564, "structure_is_from": "the Materials Project"}], "energy_above_that_mixture_meV_per_atom": 14}, "notes_on_the_results": {"notes": ["Another structure of this formula, one built by analogy with a form of CaCuSn, in space group Imm2, lies 12 meV per atom below the crystal. That structure has a formation energy of −0.434 eV per atom and 18.2 Å³ per atom, and is listed with 18 atoms in its primitive cell. On its own mesh of k-points, that structure's gap is zero in r²SCAN.", "No lower state came from starting with parallel or opposed spins."]}, "run_times": {"relaxation_and_ground_state": ["The learned potential PET-MAD, first guess at the structure, which DFT may not use (3 atoms): 16 s on 4 vCPUs (Intel Xeon).", "r²SCAN single point, 9 runs: from 3 s (3 atoms, 9×9×9 k-mesh, light settings) to 15 s (3 atoms, 9×9×9 k-mesh, spin-polarised, light settings) on 4 vCPUs, summing to 62 s.", "r²SCAN single point (6 atoms, 450 k-points, spin-polarised, light settings): 24 s on 16 vCPUs (Intel Xeon).", "r²SCAN single point (6 atoms, 500 k-points, spin-polarised, light settings): 4 s on one H100 GPU.", "r²SCAN relaxation (3 atoms, 9×9×9 k-mesh, 5 steps): 13 s on 4 vCPUs (Intel Xeon Platinum 8488C).", "r²SCAN relaxation (3 atoms, 4,624 k-points, 6 steps): 26 s on 16 vCPUs (Intel Xeon).", "r²SCAN single point with band energies (3 atoms, 900 k-points, bands at 278 k-points): 11 s on 4 vCPUs (Intel Xeon 6975P-C).", "Together these used 20 vCPU-minutes and 4 s of an H100."]}}